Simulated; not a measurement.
{"formula": "SrZn2Sb2", "space_group": "P-3m1", "property": "optical response and colour of a metal", "method": {"name": "r²SCAN+rVV10", "program": "dft", "known_error": "In our tests on 21 metals, its reflectance near 633 nm missed the measured one by 4 percentage points in the median, but by 19 to 28 in copper, TiN and AuAl₂, and in an earlier test by 38 in VN."}, "notes": ["The spectrum is that of independent particles, without local fields or spin–orbit coupling. The free electrons' damping isn't calculated, but taken as 0.1 eV. The transitions between bands are smeared by 0.1 eV, and their lifetimes, which would smooth peaks and dips, are left out.", "A reflectance is a flat surface's at normal incidence, and the colour is that of its mirror reflection in daylight. They and ε are means over polarisations. The film is free-standing and has that mean ε, and the sunlight is AM1.5G. The sphere is far smaller than the wavelength, and a value for a range is a mean over photon energy."], "caution": "Some of these results are doubtful; see the notes after them.", "structure": {"cell": {"a": 4.486, "c": 7.681}, "sites": [["Sr", "1a", 0, 0, 0], ["Zn", "2d", "1/3", "2/3", 0.3673], ["Sb", "2d", "1/3", "2/3", 0.7293]], "relaxed_in": "r²SCAN+rVV10", "starting_structure": "a measured one from the Crystallography Open Database"}, "values": {"unscreened_plasma_energy_of_free_electrons_eV": null, "polarisation_of_plasmon_and_onset": "none, as they are those of the mean ε", "lowest_plasmon_eV": null, "interband_onset_eV": 1.09, "reflectance_percent": {"450 nm": 47, "550 nm": 45, "633 nm": 42, "650 nm": 42}, "permittivity_at_633_nm": {"ε1": 21, "ε2": 6.8}, "interband_ε2": {"0.5 eV": 0.68, "0.75 eV": 0.63, "1 eV": 0.65, "1.25 eV": 1.8, "1.5 eV": 3.2, "2 eV": 7.6, "3 eV": 24, "5 eV": 9.7}, "colour_CIELAB": {"L*": 73, "a*": -1, "b*": -3, "C*": 3}, "sunlight_absorbed_by_an_opaque_piece_percent": 59, "daylight_through_a_10_nm_film_percent": 28, "width_of_hyperbolic_range_eV": 0.0, "absorption_of_a_small_sphere_in_water_um2_per_um3": {"400 to 700 nm": 5.6, "700 to 1350 nm": 0.8}, "mean_interband_ε2_from_800_to_2500_nm": 1.3}, "ground_state": {"method": "r²SCAN+rVV10", "program": "dft", "energy_above_hull_meV_per_atom": 0, "magnetic_order": "none"}, "notes_on_the_results": {"notes": ["In this method it is a semimetal, whose few free carriers depend on how the Fermi level is smeared. Their plasma energy comes out about 0.4 eV (0.5 across c and 0.2 along c), which is too rough to count as a value, and the plasmon gets none either.", "Up to 8 eV, the mean ε₂ of the transitions between bands has a local peak of 23 at 3.1 eV. It first reaches 1 at 1.09 eV.", "The absorption of a small sphere of it in water has no strong, clear peak between 0.5 and 5 eV, but rises to 56 μm² per μm³ by 5 eV. The sphere's plasmon needs ε₁ near −3.5 and a small ε₂.", "From 3.39 eV to 3.89 eV, ε₁ is negative for one polarisation and positive for another. But to count as hyperbolic it has to be larger in size than ε₂ in both, and no such range is 0.05 eV wide. Within that stretch it comes nearest at 3.83 eV, where ε is −2.1 + 19i across c and 2.5 + 19i along c.", "The remaining notes are on the crystal's structure and ground state.", "Learned potentials relaxed some other structures of this formula and put them higher, and DFT didn't calculate them, so one may still be lower.", "The ground state's bands, in r²SCAN+rVV10, touch or overlap only slightly, and that functional can close a real gap."]}, "run_times": {"this_property": ["r²SCAN+rVV10 single point with independent-particle optics (5 atoms, 576 k-points, 43 empty bands): 14 min on 4 vCPUs (AMD EPYC)."]}}